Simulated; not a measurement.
{"material": "amorphous Ge₃₉As₃₁Te₃₀", "family": "selector and phase-change alloys", "design": {"base": "Te", "second": "Ge", "second_percent": 39, "third": "As", "third_percent": 31, "fourth": null, "fourth_percent": 0}, "nominal_atomic_percent": {"As": 31.0, "Ge": 39.0, "Te": 30.0}, "method": "One cell of this glass, which learned potentials quenched from the melt and DFT then relaxed. One cell's values scatter about the glass's. The melts were cooled under a load, which was chosen to bring six trial glasses near their measured densities. So fast a quench leaves more disorder than a real glass has, and the composition may really crystallise or unmix. The cells were relaxed in r²SCAN+rVV10 at one k-point, without spin, first by VASP and then more tightly by our DFT code, which moved this cell's atoms by up to 0.66 Å. The density, the neighbours, the spectrum and HSE06's levels are our DFT code's, of the cells as it left them. The moduli, the formation energy and any dielectric constant are VASP's, of the cells as VASP had left them. A cell counts as relaxed if no force is over 0.15 eV/Å. A learned potential proposes how the ions follow a strain or a field, and directions in which it slides are pinned. That can leave one cell's modulus a fifth too high. The moduli are Voigt's averages, an upper bound. Neighbours are counted within 0.4 Å of the sum of their covalent radii but not across four-membered rings, and their means are over the atoms. The mean bond length averages each kind of bond's median. The formation energy is from the elements' crystals and molecules, whose runs had their own cutoff and k-meshes, with no correction. The electrons' responses are plain r²SCAN's. The spectrum is our DFT code's, of independent electrons on a 2×2×2 mesh, with the empty bands raised by HSE06's shift. Tauc's line is fitted where α is 100,000 to 400,000 per cm. The index is at 1550 nm, from that spectrum alone. The index leaves out the defects' absorption, below the Tauc gap or under 0.25 eV in r²SCAN. A nearly gapless cell's index can be a fifth from the others'. In plain r²SCAN this cell's gap is 0.30 eV at Γ, but it has none on the spectrum's mesh, so a gap at Γ overstates its band gap.", "check_against_measurements": {"summary": "Against measurements on chalcogenide films and glasses, this method's mean error, and its root-mean-square error in a change, were: density 3% low and 4% (32 cases, and 1 with no value); Young's modulus 14% low and 20% (32 cases); index 7% high and 11% (18 cases); dielectric constant κ 4% high and 24% (8 cases, and 2 with no value); Tauc gap 22% low and 29% (27 cases). Over amorphous materials of all sorts, they were 1% high and 2% for 50 bond lengths, and 1% high and 13% for 53 coordination numbers. Between like materials the Tauc gap did no better than predicting no change. There were too few cases to judge dielectric constant κ. No formation energy or thermal conductivity was compared. The check didn't have our DFT code's relaxation, spectra and levels, so the errors with those are untested.", "properties": {"density": {"bar": "met", "least_change_taken_as_resolved": "10%"}, "Young's modulus": {"bar": "missed, with an error in a change of 20%, against a bar of 13% and 44% for predicting no change", "least_change_taken_as_resolved": "22%"}, "refractive index": {"bar": "missed, with an error in a change of 11%, against a bar of 3.5% and 22% for predicting no change", "least_change_taken_as_resolved": "13%"}, "mean bond length": {"bar": "missed, with an error in a change of 2.7% among films, against a bar of 2% and 22% for predicting no change", "least_change_taken_as_resolved": "4%"}, "mean coordination number": {"bar": "missed, with an error in a change of 13% (15% among films), against a bar of 10% and 69% for predicting no change", "least_change_taken_as_resolved": "17%"}}, "failed": {"Tauc gap, between like materials": "an error in a change of 29%, against a bar of 9% and 24% for predicting no change"}}, "atoms_in_the_cell": {"As": 32, "Ge": 40, "Te": 31}, "density_g_per_cm3": 5.441, "youngs_modulus_gpa": null, "mean_coordination": 3.068, "mean_bond_length_angstrom": 2.575, "formation_energy_ev_per_atom": 0.093, "refractive_index": 4.855, "bulk_modulus_gpa": null, "shear_modulus_gpa": null, "hse06_gap_between_levels_at_gamma_ev": 0.455, "failures": ["It gave no response to a field. As VASP had left it, its gap in r²SCAN is under 0.25 eV, which is too narrow for a finite field."], "structure_from_the_learned_potential": {"cubic_cell_side_angstrom": 14.133, "positions_angstrom": {"As": [[12.706, 4.813, 8.702], [12.486, 7.391, 2.77], [3.861, 8.22, 2.298], [12.199, 2.683, 11.297], [3.904, 0.199, 13.81], [9.096, 2.507, 4.106], [4.572, 11.834, 3.172], [5.732, 1.593, 2.623], [13.644, 5.583, 13.262], [11.256, 0.482, 13.942], [8.733, 0.945, 5.988], [11.047, 0.459, 11.497], [4.05, 10.53, 13.644], [10.153, 4.019, 11.656], [3.336, 13.87, 8.178], [9.069, 4.694, 7.497], [1.333, 2.182, 13.235], [1.378, 3.226, 7.77], [2.628, 10.249, 2.96], [2.164, 1.045, 1.171], [0.495, 0.332, 11.898], [13.663, 12.919, 3.417], [2.336, 4.168, 9.886], [2.521, 13.097, 12.07], [11.225, 8.163, 0.77], [10.264, 12.194, 2.649], [11.951, 12.673, 6.768], [3.802, 10.177, 9.417], [6.944, 3.52, 3.504], [12.347, 10.866, 2.885], [11.595, 0.152, 2.972], [7.733, 1.263, 9.446]], "Ge": [[0.008, 13.724, 6.122], [5.088, 8.022, 9.705], [12.025, 2.372, 8.48], [9.884, 12.598, 0.222], [5.269, 8.366, 0.115], [9.4, 2.283, 7.989], [6.261, 9.993, 3.626], [5.08, 12.39, 0.759], [5.926, 10.798, 7.302], [7.728, 10.02, 8.98], [13.05, 8.617, 8.255], [4.917, 4.35, 12.952], [11.8, 10.656, 5.29], [0.28, 5.581, 10.535], [10.418, 4.166, 5.407], [3.296, 1.899, 7.007], [10.458, 5.335, 9.543], [9.911, 9.031, 6.083], [2.482, 6.406, 1.3], [8.978, 1.819, 11.489], [3.825, 0.421, 10.574], [13.3, 13.324, 13.594], [11.224, 6.18, 13.268], [5.384, 7.706, 4.323], [12.926, 11.149, 12.501], [8.028, 3.92, 1.229], [7.466, 13.354, 0.489], [4.955, 10.97, 11.399], [0.744, 13.163, 1.27], [4.906, 5.589, 6.575], [10.906, 5.613, 3.447], [13.174, 3.153, 13.674], [2.245, 3.729, 3.905], [8.88, 7.66, 1.361], [11.001, 0.262, 5.366], [3.373, 2.71, 11.704], [14.114, 5.935, 1.524], [1.891, 10.986, 0.752], [4.317, 5.634, 9.128], [1.813, 9.411, 10.936]], "Te": [[7.299, 1.835, 13.691], [4.043, 9.23, 6.069], [1.56, 11.733, 6.893], [6.189, 4.487, 10.567], [1.354, 7.538, 9.007], [7.147, 7.599, 8.043], [0.174, 0.859, 8.638], [10.385, 10.06, 8.56], [3.177, 6.552, 12.873], [7.49, 6.059, 13.912], [8.617, 6.855, 3.796], [12.466, 2.508, 5.746], [5.61, 2.999, 6.792], [5.577, 13.394, 6.959], [7.963, 10.996, 5.414], [14.042, 3.605, 2.711], [2.278, 5.498, 5.815], [9.078, 13.192, 8.902], [6.091, 13.296, 11.159], [14.037, 11.212, 10.121], [0.075, 9.348, 13.992], [7.54, 9.939, 1.259], [7.468, 13.837, 3.075], [10.807, 7.579, 10.881], [12.545, 6.443, 6.639], [2.625, 1.231, 4.583], [10.326, 10.779, 12.526], [0.024, 9.543, 5.882], [6.928, 9.177, 11.516], [10.667, 4.009, 1.331], [3.912, 4.326, 1.985]]}}, "structure_relaxed_by_dft": {"cubic_cell_side_angstrom": 14.137, "positions_angstrom": {"As": [[12.822, 4.828, 8.926], [12.575, 7.399, 2.826], [3.86, 8.155, 2.149], [12.076, 2.692, 11.343], [3.87, 0.159, 13.755], [8.996, 2.44, 4.195], [4.415, 11.778, 3.096], [5.745, 1.706, 2.54], [13.401, 5.626, 13.306], [11.181, 0.511, 14.034], [8.724, 0.927, 6.231], [10.978, 0.431, 11.566], [3.996, 10.493, 13.5], [10.078, 4.067, 11.659], [3.202, 13.686, 8.18], [9.134, 4.775, 7.491], [1.354, 2.239, 13.158], [1.348, 3.146, 7.748], [2.544, 10.089, 2.903], [2.175, 1.128, 1.113], [0.441, 0.349, 11.939], [13.484, 13.097, 3.371], [2.554, 4.007, 9.746], [2.437, 13.059, 12.098], [11.284, 8.277, 0.92], [10.25, 12.015, 2.67], [12.299, 12.676, 6.691], [3.846, 10.166, 9.453], [6.911, 3.593, 3.611], [12.486, 10.895, 2.89], [11.287, 0.114, 3.044], [7.671, 1.505, 9.584]], "Ge": [[0.204, 13.712, 5.681], [5.183, 7.801, 9.926], [12.032, 2.518, 8.475], [9.851, 12.607, 0.292], [5.324, 8.437, 0.087], [9.419, 2.369, 8.113], [6.211, 10.053, 3.609], [4.993, 12.316, 0.696], [5.608, 10.649, 7.559], [7.695, 9.821, 8.83], [12.922, 8.587, 8.632], [4.923, 4.316, 12.787], [11.916, 10.618, 5.315], [0.872, 5.607, 11.015], [10.374, 4.108, 5.416], [3.213, 1.733, 6.999], [10.516, 5.369, 9.541], [9.892, 9.088, 6.056], [2.485, 6.315, 1.138], [8.949, 1.883, 11.628], [3.765, 0.321, 10.531], [13.267, 13.424, 13.71], [10.941, 6.204, 13.389], [5.449, 7.687, 4.056], [12.88, 11.277, 12.542], [8.023, 4.0, 1.323], [7.389, 13.344, 0.466], [5.091, 11.005, 11.326], [0.751, 13.239, 1.34], [4.95, 6.066, 6.353], [10.959, 5.639, 3.529], [13.144, 3.181, 13.686], [2.471, 3.703, 3.803], [8.938, 7.738, 1.507], [10.956, 0.178, 5.505], [3.42, 2.596, 11.614], [14.122, 5.86, 1.516], [1.808, 10.995, 0.735], [4.627, 4.957, 8.738], [1.752, 9.668, 11.028]], "Te": [[7.246, 1.909, 13.856], [4.09, 8.808, 6.165], [1.762, 11.597, 5.947], [6.441, 4.91, 10.671], [1.314, 7.633, 9.267], [7.236, 7.401, 8.029], [0.126, 1.062, 8.741], [10.163, 10.501, 8.358], [3.103, 6.501, 12.657], [7.528, 6.226, 13.964], [8.64, 6.809, 3.899], [12.425, 2.44, 5.731], [5.47, 3.021, 7.061], [5.434, 13.204, 6.93], [7.871, 10.955, 5.441], [0.041, 3.521, 2.752], [2.329, 5.6, 5.566], [9.035, 13.482, 9.052], [6.105, 13.388, 11.197], [13.871, 11.27, 10.109], [0.028, 9.334, 13.798], [7.455, 9.92, 1.244], [7.288, 13.825, 3.115], [10.805, 7.629, 10.81], [12.622, 6.376, 6.821], [3.249, 1.201, 4.429], [10.321, 10.833, 12.561], [0.038, 9.379, 6.037], [7.142, 9.304, 11.395], [10.681, 3.964, 1.465], [3.945, 4.204, 1.678]]}}, "structure_as_vasp_had_left_it": {"cubic_cell_side_angstrom": 14.158, "positions_angstrom": {"As": [[12.835, 4.811, 8.947], [12.578, 7.389, 2.789], [3.815, 8.201, 2.206], [12.095, 2.659, 11.356], [3.848, 0.147, 13.787], [9.015, 2.454, 4.16], [4.438, 11.845, 3.096], [5.797, 1.722, 2.492], [13.412, 5.612, 13.286], [11.191, 0.494, 14.035], [8.725, 0.953, 6.186], [10.981, 0.402, 11.568], [4.005, 10.48, 13.529], [10.106, 4.051, 11.672], [3.282, 13.779, 8.19], [9.142, 4.772, 7.49], [1.346, 2.225, 13.218], [1.341, 3.141, 7.777], [2.545, 10.178, 2.919], [2.162, 1.104, 1.147], [0.433, 0.364, 11.957], [13.563, 12.98, 3.432], [2.531, 3.994, 9.795], [2.415, 13.065, 12.111], [11.31, 8.3, 0.874], [10.247, 12.066, 2.664], [12.209, 12.684, 6.706], [3.894, 10.201, 9.491], [6.928, 3.607, 3.576], [12.427, 10.854, 2.867], [11.425, 0.079, 3.028], [7.693, 1.479, 9.578]], "Ge": [[0.172, 13.719, 5.833], [5.203, 7.818, 9.997], [12.05, 2.504, 8.474], [9.848, 12.612, 0.267], [5.321, 8.44, 0.155], [9.433, 2.355, 8.099], [6.203, 10.088, 3.637], [5.006, 12.329, 0.685], [5.634, 10.687, 7.569], [7.702, 9.845, 8.87], [13.084, 8.51, 8.418], [4.926, 4.335, 12.849], [11.86, 10.631, 5.3], [0.884, 5.68, 10.976], [10.384, 4.124, 5.401], [3.251, 1.791, 7.01], [10.52, 5.365, 9.552], [9.877, 9.078, 6.085], [2.456, 6.355, 1.136], [8.953, 1.868, 11.641], [3.766, 0.328, 10.584], [13.278, 13.421, 13.711], [10.94, 6.228, 13.358], [5.426, 7.725, 4.093], [12.93, 11.271, 12.526], [8.024, 4.055, 1.25], [7.389, 13.369, 0.451], [5.133, 11.022, 11.376], [0.727, 13.237, 1.347], [4.931, 6.154, 6.411], [10.965, 5.625, 3.48], [13.136, 3.166, 13.72], [2.461, 3.745, 3.833], [8.971, 7.793, 1.474], [10.955, 0.191, 5.467], [3.415, 2.606, 11.684], [14.121, 5.859, 1.484], [1.823, 11.028, 0.734], [4.603, 4.982, 8.791], [1.779, 9.652, 10.977]], "Te": [[7.217, 1.91, 13.863], [4.056, 8.877, 6.173], [1.607, 11.599, 6.599], [6.443, 4.881, 10.709], [1.449, 7.642, 9.147], [7.223, 7.416, 8.073], [0.11, 0.996, 8.689], [10.188, 10.447, 8.411], [3.111, 6.536, 12.671], [7.722, 6.316, 13.822], [8.647, 6.815, 3.843], [12.441, 2.451, 5.723], [5.494, 3.086, 7.084], [5.51, 13.256, 6.957], [7.87, 10.979, 5.474], [0.033, 3.545, 2.769], [2.301, 5.611, 5.633], [9.072, 13.488, 9.053], [6.112, 13.43, 11.239], [13.93, 11.289, 10.089], [0.066, 9.35, 13.831], [7.458, 9.955, 1.275], [7.322, 13.855, 3.101], [10.788, 7.626, 10.851], [12.708, 6.271, 6.785], [3.21, 1.247, 4.453], [10.364, 10.822, 12.566], [0.009, 9.383, 5.92], [7.191, 9.323, 11.45], [10.685, 3.913, 1.454], [3.943, 4.262, 1.711]]}}, "notes_on_the_results": {"why_null": "Values of youngs_modulus_gpa, bulk_modulus_gpa and shear_modulus_gpa that aren't known to be sound are left out."}, "run_times": ["melt and quench on a learned NEP in LAMMPS, and an anneal on PET-MAD-S 1.6, 6 runs (97 to 103 atoms): 683 to 1,017 s each on 4 vCPUs (AMD EPYC, Intel Xeon).", "r²SCAN+rVV10 relaxation in our DFT code, 6 runs (97 to 103 atoms): 56 to 203 s each on 8 vCPUs (AMD EPYC).", "r²SCAN optical spectrum and HSE06 levels in our DFT code, 6 runs (97 to 103 atoms): 110 to 160 s each on 16 vCPUs (AMD EPYC, Intel Xeon)."]}